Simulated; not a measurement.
{"formula": "TiMoB", "space_group": "Cmcm", "property": "orbital make-up of the electronic states", "method": {"name": "r²SCAN, with Löwdin's projections of the states", "program": "our DFT code", "known_error": "In our tests on 61 crystals, our DFT code and VASP agreed within 0.05 eV on a centre and 1 point on a share nine times in ten, but another choice of orbitals often changes a share by 10 to 60% of itself, and typically moves a centre by 0.1 eV, or by 0.3 for an early metal's d and 0.7 for a metal's p."}, "notes": ["Our DFT code projects the states on free atoms' orbitals, made orthogonal by Löwdin's method, and our own script averages over energy, so counts and shares are approximate.", "A shell's centre is the mean energy of the middle 80% of its filled states, over all its element's atoms, and its marks are the means around their 10% and 90% points. Its count includes its share of the bonds, so a formally empty shell has one too.", "Energies are from the Fermi level, and states are counted down to −17 eV. A shell may have gaps between its marks, so its centre is a mean and needn't be a level. Weight in a distant band can pull a mark far out, and the centre too.", "Densities of states are of both spins, and are converged to about 5%, except beside narrow peaks and in dips. Those at the Fermi level are averaged over about 0.1 eV, so beside a steep edge they take in its tail.", "The rest of the states lies in shells that aren't named, such as most elements' outer s, or in no orbital, as between the atoms. Most metals' empty p shells aren't projected on, so their neighbours' counts and shares take in part of that weight."], "values": {"filled_shells": {"Ti 3d": {"electrons_per_atom": 2.8, "centre_eV": -2.07, "lower_mark_eV": -5.4, "upper_mark_eV": -0.4}, "Mo 4d": {"electrons_per_atom": 5.2, "centre_eV": -2.24, "lower_mark_eV": -4.0, "upper_mark_eV": -0.7}, "B 2p": {"electrons_per_atom": 2.6, "centre_eV": -3.68, "lower_mark_eV": -7.8, "upper_mark_eV": -1.3}}, "states_at_the_fermi_level_per_eV_per_atom": 0.47, "mean_states_per_eV_per_atom_in_ranges_from_the_fermi_level": {"−1.5 to 0 eV": 0.71, "−0.3 to 0 eV": 0.54, "0 to 0.3 eV": 0.46, "0 to 1.5 eV": 0.4}, "shares_at_the_fermi_level_percent": {"Ti 3d": 46, "Mo 4d": 31, "B 2p": 8, "the rest": 15}, "states_at_the_fermi_level_per_eV_per_atom_of_its_element": {"Ti 3d": 0.65, "Mo 4d": 0.45, "B 2p": 0.12}}, "structure": {"cell": {"a": 3.202, "b": 14.773, "c": 3.083}, "sites": [["Ti", "4c", 0, 0.086, 0.25], ["Mo", "4c", 0, 0.2991, 0.25], ["B", "4c", 0, 0.4681, 0.25]], "relaxed_in": "r²SCAN", "starting_structure": "a calculated one from the Alexandria database"}, "ground_state": {"method": "r²SCAN", "program": "our DFT code", "energy_above_hull_meV_per_atom": 3, "magnetic_order": "none"}, "notes_on_the_results": {"notes": ["Within 1.5 eV of the Fermi level the density of states, per eV and atom and averaged over about 0.1 eV, is highest (1.25) at the lower end of that range. Within 1.5 eV of the Fermi level it is lowest (0.26) at +0.50 eV."]}, "run_times": {"this_property": ["Our DFT code, r²SCAN single point with density of states (6 atoms, 1,452 k-points, 21×21×21 k-mesh for the density of states): 29 s on 16 vCPUs (AMD EPYC)."]}}